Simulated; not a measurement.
{"property": "core-level binding energies and their shifts (XPS)", "surface": "bare RuAl(110)", "species": "SiCl2 (silicon dichloride), adsorbed whole. Its Si is bonded to 2 Ru of the surface.", "structure_from": "r²SCAN+rVV10 in our DFT code relaxed it, after a search with a learned potential. It's the lowest structure found in which the adsorbate stays whole, but the search also met a lower product of a reaction. In that functional it lies at -3.69 eV from the clean slab and the free adsorbate.", "series": ["Core levels after adsorption of SiCl2 on bare silicides and aluminides, changing the compound"], "slab": "The slab was cut from the bulk crystal, with 4 atomic layers. The lowest 2 are held at the bulk's places. Here its cell has 32 Ru, 32 Al, Si and 2 Cl in all, on 1.00 nm², which makes 1.00 of the added species per nm².", "definition": "A binding energy is the energy that takes one electron out of that atom's core shell, with the other electrons relaxed and the nuclei held, as in the main line of an X-ray photoelectron spectrum (XPS). It counts from the Fermi level. For a shift from a gas, the clean face's work function is added. A shift is this line less the other, so that a positive one is a higher binding energy. Its initial-state part is the change in the depth of the shell's Kohn–Sham level without a hole, and its final-state part is the rest, which is negative where the hole is better screened. Satellites, multiplets and vibrations are left out.", "method": "Plane-wave PAW DFT in VASP 6.6.1, in r²SCAN, RPBE and PBEsol, all on that one structure, with a cutoff of 450 eV, real-space projectors, Gaussian smearing of 0.15 eV, a Γ-centred 3×3 mesh, and the Coulomb kernel cut off across the vacuum. The PAW files are Ru, Al_GW, Si_GW and Cl_GW. Each energy is the difference of two self-consistent total energies, with and without the hole (ΔSCF). The hole is spherical and has no spin, and the rest of the core is frozen. The runs have no spin. The electron goes to the Fermi level. Our own classical correction, for a charge and its mirror image with the calculated dipole, takes out the repulsion of the hole's periodic images. Charges are Bader's, from critic2, and count the hole's own. They're only a rough guide to a shift, since a hole makes its atom's basin swell, and the border between two atoms of one element moves easily. So a species' gain of Bader electrons overstates what the hole draws from the slab, most of all where its atom is bonded to the surface. A bond here is a distance within about 0.4 Å of the sum of two covalent radii.", "scale": "The calculation gives only differences, so each functional is made to match one measured line of each element, which no shift depends on: Si 2p3/2 at 107.1 eV in SiH4 gas (our estimate from the 107.3 eV that Ozaki et al., 2016 give for Si 2p, which we take for the doublet's centre); Cl 2p3/2 at 207.39 eV in HCl gas (as given by Beach, 1985); Ru 3d5/2 at 280 eV from the Fermi level in ruthenium (as given by the X-Ray Data Booklet); Al 2p3/2 at 72.7 eV from the Fermi level in aluminium (as given by Preobrajenski et al., 2021).", "known_errors": "Our lab check was on faces of metals, clean and with atoms or small molecules. r²SCAN missed 19 measured shifts of the substrate's own top atoms by 0.07 eV on average, or 20% of their mean size (RPBE by 0.06 eV and PBEsol by 0.06 eV), and by 0.1 at most, and had the right sign in 15 of the 15 of 0.2 eV or more. It missed 34 binding energies by 0.20 eV on average, or 0.05% (RPBE by 0.26 eV and PBEsol by 0.27 eV), and by 0.7 at most. In a change of those from one species or surface to another it missed by 0.29 eV, or 23% of the changes' mean size. That met our own marks. It had no case like this one, with such a species on this sort of substrate, so these values' errors may be larger. The scale of Ru and Al is set in a metallic crystal, and carries over to other materials less well. On such scales r²SCAN's binding energies of gases were off from measurements by -0.1 to +0.1 eV for Sn, -1.2 to -0.3 eV for Ti, -1.1 to -0.3 eV for Cr, +0.3 to +0.4 eV for Fe and +0.2 to +0.9 eV for Co (at most 0.3%), and no other element was tested. A distance between such a line and another element's has that error too, and shifts between like compounds should be surer. On the molecules by which we chose the PAW files, r²SCAN's shifts differed on average from those of all-electron PySCF, whose whole core relaxes, by 0.18 eV for Si (7%; 6 molecules; 0.11 eV in the final-state part alone), 0.09 eV for Cl (3%; 7 molecules; 0.03 eV in the final-state part alone), 0.34 eV for Ru (5%; 3 molecules; 0.07 eV in the final-state part alone) and 0.15 eV for Al (6%; 6 molecules; 0.09 eV in the final-state part alone). In tests on Al, Cu or Ru, a line moved by 0.02 eV on average and 0.07 at most with the holes twice as far apart, at the same coverage (6 holes, in PBEsol); by 0.01 eV on average and 0.02 at most with a finer k-mesh (6 holes, in PBEsol); by 0.04 eV on average and 0.14 at most with a cutoff of 600 eV and exact projectors (6 holes, in r²SCAN). At the top of a tall species the holes' distance moved one by 0.11 eV. No thicker slab of a metal was tested. No shift of a surface species from a free molecule was checked against measurements, and such a one also has the error of the face's vacuum level. The lines are for this coverage, and include the field of the species in the other cells. In three PBEsol tests outside metals, a quarter of the coverage moved a line by 0.14 to 0.37 eV, or 14 to 27% of the species' change to the vacuum level. A line also depends on its structure: bonds 0.02 Å shorter moved one molecule's Hf 4f by 0.22 eV.", "substrate": {"about": "Its own lines are of a hole in a supercell of 128 atoms of the bulk crystal, at the slab's calculated lattice. The scales' crystals have lattices of their own, so even a pure metal's line can differ a little from the one that sets its scale.", "binding_energy_eV": {"Ru 3d5/2": {"r²SCAN": 278.67, "RPBE": 278.71, "PBEsol": 278.68}, "Al 2p3/2": {"r²SCAN": 71.62, "RPBE": 71.71, "PBEsol": 71.67}}, "clean_face's_work_function_eV": {"r²SCAN": 4.75, "RPBE": 4.58, "PBEsol": 4.8}, "work_function_with_the_species_in_r²SCAN_eV": 5.29}, "lines": [{"line": "Si 2p3/2", "atom": "Si1", "which_is": "Si in SiCl2, bonded to 2 Cl, and to 2 Ru of the surface", "atoms_like_it_with_itself": 1, "bond_lengths_ang": {"Cl": [2.1, 2.1], "surface Ru": [2.35, 2.35]}, "height_over_the_clean_face's_outermost_heavy_atom_ang": 1.8, "binding_energy_eV": {"r²SCAN": 100.06, "RPBE": 100.07, "PBEsol": 100.14}, "shifts": [{"from": "free SiCl2's Si bonded to 2 Cl", "eV": {"r²SCAN": -4.42, "RPBE": -4.42, "PBEsol": -4.29}, "initial-state_part_in_r²SCAN_eV": -0.74, "final-state_part_in_r²SCAN_eV": -3.68}], "in_r²SCAN": {"bader_charge_without_and_with_the_hole_e": [1.58, 0.65], "species'_gain_of_bader_electrons_with_the_hole": 1.5, "correction_for_the_hole's_images_already_included_eV": 0.0}}, {"line": "Cl 2p3/2", "atom": "Cl2", "which_is": "Cl in SiCl2, bonded to Si", "atoms_like_it_with_itself": 2, "bond_lengths_ang": {"Si": [2.1]}, "height_over_the_clean_face's_outermost_heavy_atom_ang": 3.2, "binding_energy_eV": {"r²SCAN": 198.43, "RPBE": 198.46, "PBEsol": 198.46}, "shifts": [{"from": "free SiCl2's Cl bonded to Si", "eV": {"r²SCAN": -2.96, "RPBE": -3.02, "PBEsol": -2.89}, "initial-state_part_in_r²SCAN_eV": -0.52, "final-state_part_in_r²SCAN_eV": -2.44}], "in_r²SCAN": {"bader_charge_without_and_with_the_hole_e": [-0.75, -0.08], "species'_gain_of_bader_electrons_with_the_hole": 0.75, "correction_for_the_hole's_images_already_included_eV": -0.05}}, {"line": "Ru 3d5/2", "atom": "Ru3", "which_is": "surface Ru bonded to 6 Al and 4 Ru, and to Si of the species", "atoms_like_it_with_itself": 2, "bond_lengths_ang": {"Al": [2.58, 2.58, 2.6, 2.61, 2.63, 2.65], "Ru": [2.85, 3.02, 3.02, 3.1], "species Si": [2.35]}, "height_over_the_clean_face's_outermost_heavy_atom_ang": 0.1, "binding_energy_eV": {"r²SCAN": 278.78, "RPBE": 278.81, "PBEsol": 278.77}, "shifts": [{"from": "the substrate's own line", "eV": {"r²SCAN": 0.12, "RPBE": 0.1, "PBEsol": 0.09}, "initial-state_part_in_r²SCAN_eV": 0.13, "final-state_part_in_r²SCAN_eV": -0.01}], "in_r²SCAN": {"bader_charge_without_and_with_the_hole_e": [-1.84, -1.7], "correction_for_the_hole's_images_already_included_eV": 0.0}}], "agreement_of_the_functionals": {"shifts_whose_sign_they_agree_on": 2, "shifts_whose_sign_they_disagree_on": 0, "other_shifts_within_0.1_eV_of_zero_in_one_or_more": 1, "their_mean_span": "0.09 eV, or 4% of the shifts' mean size"}, "clean_face's_top_atoms'_binding_energies_in_r²SCAN_eV": ["Ru bonded to 6 Al and 4 Ru, 0.0 Å deep: 278.53", "Ru bonded to 8 Al and 6 Ru, 2.1 Å deep: 278.81"], "structure": {"about": "In Å, with z along the outward normal. The atoms with lines are numbered, and the rest of the species and the slab's nearest atoms follow.", "cell_ang": [[11.907, 0.0, 0.0], [-5.954, 8.42, 0.0], [0.0, 0.0, 20.0]], "atoms": ["Si1 0.00 0.00 0.00", "Cl2 0.02 1.61 1.35", "Ru3 1.55 0.00 -1.77", "Cl -0.02 -1.61 1.35", "Ru -1.55 0.00 -1.77", "Al 2.98 -2.15 -1.83", "Al 2.98 2.15 -1.83", "Al 0.00 -2.09 -1.86", "Al 0.00 2.09 -1.86", "Al 0.00 0.00 -3.89", "Al 3.00 0.00 -3.98", "Ru 4.40 0.00 -1.85", "Ru 1.49 2.11 -3.92", "Ru 1.49 -2.10 -3.93"]}, "run_times": ["the ground state of a slab in VASP, in PBEsol and then RPBE and then r²SCAN (67 atoms): 882 s on 16 vCPUs (AMD EPYC).", "a core hole of a slab in VASP, in PBEsol and then RPBE and then r²SCAN, 3 runs (67 atoms): 604 to 1,167 s each on 16 vCPUs (AMD EPYC)."]}